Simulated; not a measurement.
{"material": "amorphous Sc₀.₆B₀.₄O₁.₅ on 4H-SiC", "family": "amorphous insulators on GaN and silicon carbide", "design": {"channel": "4H-SiC", "host": "Sc", "guest": "B", "share": 0.4, "nitrogen": 0}, "what": "one cell of amorphous Sc₀.₆B₀.₄O₁.₅", "formula": "Sc28B18O69", "method": "Quenched from the melt with the learned potential PET-MAD, which also gave the vibrations, and relaxed with its cell in r²SCAN (our DFT code). The gap with vibrations is from one snapshot, so its difference from the gap at rest is noisy. A gap is at Γ. It passes over one filled level for every 20 anions, and up to as many empty ones that are spread over fewer than ten atoms. The optical permittivity is from r²SCAN in VASP.", "check_against_measurements": {"summary": "Barriers for holes were compared with 18 photoemission values from three groups, mostly of simple oxides on GaN. A change of insulator within one group's values was 0.63 eV off, against 1.03 eV for predicting no change, but among the metal oxides alone it was hardly better than predicting no change. Barriers for electrons failed the same check (1.6 eV off, no better than no change), and oxynitrides, the interface's own dipole and the other properties are unchecked.", "properties": {"barrier for holes": {"bar": "missed, with an error in a change of 0.63 eV, where 0.5 was allowed and predicting no change gives 1.03", "least_change_taken_as_resolved": "0.65 eV"}}, "failed": {"barrier for electrons": "an error in a change of 1.63 eV, against a bar of 0.50 and 1.60 for predicting no change"}}, "known_limit": "Against 12 measured cases on GaN and SiC, ten of this method's conduction edges were within about 0.8 eV, as often high as low. MgO's was about 3 eV too low, and that of an oxide of Al and Ti 1.5 eV too high. So a change in the barrier for electrons between insulators was no better than predicting none.", "caveats": ["By our own rule, a cell is partly crystallised if its cations' strongest Bragg peak is over half a perfect crystal's. Glassy ones have 0.15 to 0.4 of it, and some lie between.", "The hybrid's gaps of these glasses can miss those of real films by about 2 eV either way. Silica's is 9.9 eV against a measured 8.9 (Afanas'ev and Stesmans, 2000), and MgO's barriers on GaN are 2.3 eV for holes and 0.1 for electrons, against a measured 1.2 and 2.8 (Supardan and colleagues, 2019)."], "quench_ps": 14.4, "partly_crystallised": false, "density_g_cm3": 2.857, "optical_permittivity_zz": 3.196, "gap_ev": {"r2scan": 4.517, "hse06": 5.868, "dielectric_dependent_pbe0": 7.334, "dielectric_dependent_pbe0_with_vibrations": 6.836}, "cations": {"B": {"anions_around": 3.0, "median_bond_angstrom": 1.372}, "Sc": {"anions_around": 6.143, "median_bond_angstrom": 2.129}}, "largest_force_left_ev_angstrom": 0.025, "structure_from_learned_potential": {"lattice_angstrom": [[11.461, 0.0, 0.0], [0.0, 11.461, 0.0], [0.0, 0.0, 11.461]], "sites_fractional": [["O", 0.5206, 0.1406, 0.7668], ["Sc", 0.7733, 0.3329, 0.299], ["Sc", 0.2084, 0.8677, 0.8931], ["O", 0.9156, 0.8986, 0.5128], ["O", 0.7429, 0.785, 0.6387], ["O", 0.6351, 0.4407, 0.9128], ["O", 0.8235, 0.7685, 0.3907], ["Sc", 0.7802, 0.2004, 0.0625], ["O", 0.5968, 0.5664, 0.4935], ["O", 0.8171, 0.0175, 0.146], ["O", 0.8839, 0.1881, 0.2273], ["O", 0.7334, 0.1594, 0.9019], ["O", 0.6856, 0.683, 0.9977], ["O", 0.6953, 0.5731, 0.7619], ["O", 0.4302, 0.6847, 0.2256], ["Sc", 0.6509, 0.4913, 0.0788], ["Sc", 0.5579, 0.7637, 0.1331], ["O", 0.423, 0.656, 0.4482], ["O", 0.8576, 0.6709, 0.888], ["Sc", 0.3289, 0.3876, 0.1986], ["Sc", 0.6467, 0.0303, 0.8313], ["B", 0.8337, 0.8846, 0.4272], ["Sc", 0.9451, 0.453, 0.474], ["Sc", 0.4866, 0.2736, 0.3947], ["B", 0.065, 0.032, 0.8005], ["O", 0.7641, 0.9727, 0.3961], ["B", 0.3401, 0.0656, 0.4865], ["B", 0.4506, 0.919, 0.9683], ["B", 0.4064, 0.5133, 0.0321], ["O", 0.6124, 0.3847, 0.3339], ["O", 0.0535, 0.4165, 0.0059], ["O", 0.603, 0.9323, 0.6638], ["O", 0.0079, 0.6736, 0.2347], ["O", 0.5554, 0.774, 0.5415], ["O", 0.3839, 0.074, 0.5962], ["B", 0.2428, 0.1625, 0.1191], ["O", 0.6299, 0.1511, 0.1699], ["O", 0.7846, 0.9034, 0.8408], ["O", 0.9814, 0.3801, 0.8124], ["Sc", 0.2957, 0.7138, 0.1007], ["O", 0.5215, 0.2375, 0.0178], ["B", 0.8137, 0.8953, 0.1345], ["O", 0.7814, 0.3621, 0.7066], ["O", 0.1053, 0.5021, 0.2872], ["B", 0.5284, 0.6624, 0.5051], ["O", 0.0044, 0.6269, 0.6909], ["O", 0.2239, 0.2685, 0.0913], ["O", 0.4135, 0.8484, 0.0581], ["Sc", 0.6809, 0.7423, 0.8212], ["Sc", 0.5745, 0.1075, 0.5913], ["B", 0.8007, 0.6485, 0.9901], ["B", 0.0751, 0.402, 0.7237], ["O", 0.459, 0.6285, 0.0054], ["O", 0.3107, 0.7183, 0.9004], ["O", 0.9244, 0.255, 0.9588], ["Sc", 0.9371, 0.8417, 0.9107], ["O", 0.3982, 0.4419, 0.9304], ["B", 0.5299, 0.2066, 0.1285], ["Sc", 0.4973, 0.3038, 0.8582], ["O", 0.8335, 0.5513, 0.5636], ["O", 0.0264, 0.6249, 0.4395], ["Sc", 0.8506, 0.9585, 0.6705], ["Sc", 0.8086, 0.6612, 0.2547], ["O", 0.9666, 0.8235, 0.7102], ["O", 0.2273, 0.7864, 0.2641], ["Sc", 0.5105, 0.5393, 0.3244], ["B", 0.6341, 0.8304, 0.6112], ["O", 0.0451, 0.9779, 0.907], ["O", 0.3286, 0.9601, 0.4269], ["O", 0.3286, 0.1625, 0.4151], ["O", 0.9731, 0.0827, 0.7413], ["O", 0.4772, 0.4614, 0.1286], ["Sc", 0.374, 0.7966, 0.3541], ["O", 0.2847, 0.5228, 0.0812], ["B", 0.4254, 0.69, 0.8989], ["O", 0.0297, 0.4007, 0.6164], ["Sc", 0.3431, 0.094, 0.769], ["O", 0.0026, 0.0052, 0.2427], ["O", 0.7473, 0.1024, 0.6761], ["Sc", 0.6478, 0.0046, 0.2783], ["O", 0.8447, 0.5848, 0.0808], ["O", 0.0858, 0.7432, 0.8493], ["O", 0.6461, 0.6139, 0.2209], ["Sc", 0.9893, 0.4972, 0.1531], ["O", 0.1803, 0.4195, 0.7661], ["Sc", 0.8449, 0.2177, 0.778], ["O", 0.5092, 0.723, 0.825], ["O", 0.3228, 0.2424, 0.8509], ["B", 0.056, 0.6049, 0.3268], ["O", 0.5, 0.9058, 0.2634], ["Sc", 0.8642, 0.5135, 0.7338], ["O", 0.568, 0.9352, 0.959], ["O", 0.9041, 0.835, 0.0884], ["O", 0.4379, 0.2236, 0.21], ["O", 0.753, 0.3604, 0.1194], ["O", 0.871, 0.488, 0.2909], ["Sc", 0.393, 0.0529, 0.2856], ["B", 0.9129, 0.0731, 0.2154], ["Sc", 0.6761, 0.4115, 0.5677], ["B", 0.6264, 0.4805, 0.7995], ["O", 0.7194, 0.8423, 0.183], ["B", 0.0273, 0.7266, 0.7491], ["O", 0.3679, 0.965, 0.8932], ["O", 0.2617, 0.0602, 0.1532], ["Sc", 0.0778, 0.8483, 0.1984], ["O", 0.5686, 0.2736, 0.5465], ["O", 0.8165, 0.3382, 0.4645], ["O", 0.1779, 0.0179, 0.7629], ["Sc", 0.9095, 0.7156, 0.5536], ["B", 0.987, 0.35, 0.9336], ["O", 0.5557, 0.422, 0.7256], ["O", 0.3825, 0.4168, 0.3512], ["Sc", 0.2391, 0.3799, 0.9204], ["O", 0.5478, 0.097, 0.3933], ["O", 0.1579, 0.8213, 0.0526]]}, "structure_after_r2scan": {"lattice_angstrom": [[11.469, 0.339, 0.379], [0.339, 11.249, 0.056], [0.379, 0.056, 11.542]], "sites_fractional": [["O", 0.5203, 0.1415, 0.7668], ["Sc", 0.7709, 0.3413, 0.2943], ["Sc", 0.2092, 0.8637, 0.8876], ["O", 0.9173, 0.8964, 0.4999], ["O", 0.76, 0.7809, 0.6412], ["O", 0.6301, 0.4328, 0.9138], ["O", 0.8372, 0.7661, 0.3795], ["Sc", 0.7649, 0.2063, 0.0596], ["O", 0.5983, 0.5646, 0.4962], ["O", 0.8107, 0.0191, 0.1497], ["O", 0.8705, 0.1935, 0.2195], ["O", 0.7236, 0.166, 0.9007], ["O", 0.6866, 0.6745, 0.0029], ["O", 0.699, 0.571, 0.7691], ["O", 0.4263, 0.6897, 0.2317], ["Sc", 0.6262, 0.498, 0.0746], ["Sc", 0.5565, 0.7713, 0.1425], ["O", 0.4334, 0.6799, 0.458], ["O", 0.859, 0.6686, 0.8846], ["Sc", 0.3041, 0.4086, 0.2211], ["Sc", 0.6515, 0.0329, 0.8284], ["B", 0.8333, 0.8817, 0.423], ["Sc", 0.9517, 0.4383, 0.4658], ["Sc", 0.4758, 0.2821, 0.4061], ["B", 0.0674, 0.0304, 0.794], ["O", 0.7498, 0.9675, 0.4051], ["B", 0.3367, 0.0738, 0.4988], ["B", 0.4537, 0.9105, 0.9611], ["B", 0.395, 0.5119, 0.0397], ["O", 0.6045, 0.3841, 0.3398], ["O", 0.0491, 0.406, 0.9902], ["O", 0.6098, 0.9283, 0.6738], ["O", 0.0275, 0.6586, 0.2243], ["O", 0.5787, 0.7779, 0.5429], ["O", 0.3892, 0.076, 0.601], ["B", 0.2448, 0.1798, 0.1258], ["O", 0.617, 0.1499, 0.1721], ["O", 0.7946, 0.904, 0.8363], ["O", 0.9807, 0.371, 0.8023], ["Sc", 0.2974, 0.7235, 0.1061], ["O", 0.5062, 0.2334, 0.025], ["B", 0.8127, 0.8953, 0.1355], ["O", 0.7864, 0.3608, 0.6967], ["O", 0.1211, 0.4772, 0.2769], ["B", 0.5394, 0.6726, 0.5084], ["O", 0.0107, 0.6192, 0.687], ["O", 0.2213, 0.2887, 0.1018], ["O", 0.4173, 0.8505, 0.0598], ["Sc", 0.6817, 0.7473, 0.8284], ["Sc", 0.5769, 0.103, 0.5897], ["B", 0.8057, 0.6443, 0.9906], ["B", 0.0792, 0.3915, 0.7122], ["O", 0.4612, 0.6209, 0.0092], ["O", 0.315, 0.7145, 0.9067], ["O", 0.9138, 0.2546, 0.9539], ["Sc", 0.9398, 0.8346, 0.9072], ["O", 0.3874, 0.444, 0.937], ["B", 0.516, 0.2104, 0.1368], ["Sc", 0.4972, 0.3028, 0.8658], ["O", 0.8464, 0.5529, 0.5556], ["O", 0.0421, 0.6096, 0.4281], ["Sc", 0.8658, 0.957, 0.6646], ["Sc", 0.8058, 0.6548, 0.2512], ["O", 0.9893, 0.8226, 0.694], ["O", 0.2185, 0.7972, 0.2674], ["Sc", 0.5053, 0.5452, 0.3358], ["B", 0.6506, 0.828, 0.6154], ["O", 0.0393, 0.9729, 0.8979], ["O", 0.3209, 0.9693, 0.4393], ["O", 0.3182, 0.1753, 0.432], ["O", 0.9793, 0.0822, 0.7316], ["O", 0.4612, 0.4567, 0.1342], ["Sc", 0.3604, 0.8064, 0.3573], ["O", 0.2745, 0.5399, 0.093], ["B", 0.4308, 0.683, 0.9034], ["O", 0.0369, 0.3902, 0.6065], ["Sc", 0.3467, 0.0942, 0.7743], ["O", 0.992, 0.0066, 0.2425], ["O", 0.7519, 0.1008, 0.676], ["Sc", 0.6402, 0.0053, 0.2848], ["O", 0.8614, 0.5919, 0.0802], ["O", 0.0923, 0.7338, 0.8404], ["O", 0.6446, 0.6127, 0.2248], ["Sc", 0.0023, 0.4934, 0.1429], ["O", 0.1809, 0.407, 0.7547], ["Sc", 0.8441, 0.2163, 0.7749], ["O", 0.5144, 0.7156, 0.827], ["O", 0.3222, 0.2414, 0.8622], ["B", 0.0715, 0.5885, 0.3154], ["O", 0.492, 0.9121, 0.2648], ["Sc", 0.867, 0.511, 0.7227], ["O", 0.5729, 0.916, 0.942], ["O", 0.9074, 0.8344, 0.0869], ["O", 0.4252, 0.2345, 0.2243], ["O", 0.7357, 0.3679, 0.1194], ["O", 0.8819, 0.4831, 0.2818], ["Sc", 0.3827, 0.0669, 0.2952], ["B", 0.902, 0.0755, 0.2114], ["Sc", 0.6729, 0.4056, 0.569], ["B", 0.6282, 0.479, 0.8029], ["O", 0.7172, 0.8419, 0.183], ["B", 0.0391, 0.7193, 0.74], ["O", 0.3701, 0.9571, 0.8906], ["O", 0.2646, 0.075, 0.1606], ["Sc", 0.0686, 0.8458, 0.1985], ["O", 0.5661, 0.2728, 0.5494], ["O", 0.816, 0.3386, 0.457], ["O", 0.1849, 0.0204, 0.7633], ["Sc", 0.9276, 0.7104, 0.5445], ["B", 0.9814, 0.3433, 0.9224], ["O", 0.5597, 0.425, 0.7305], ["O", 0.3735, 0.4349, 0.3651], ["Sc", 0.2325, 0.385, 0.9147], ["O", 0.5367, 0.0994, 0.3989], ["O", 0.1589, 0.8301, 0.0517]]}, "run_times": ["r²SCAN and HSE06 on the channel's crystal in our DFT code (8 atoms): 8 s on 16 vCPUs (Intel Xeon).", "melt, quench and vibrations of the glass with PET-MAD, 6 runs (115 atoms): 1,455 to 3,035 s each on 4 vCPUs (AMD EPYC, Intel Xeon).", "r²SCAN relaxation of the glass in our DFT code, 6 runs (115 atoms): 181 to 1,124 s each on 16 vCPUs (AMD EPYC, Intel Xeon).", "levels of the glass in our DFT code, once with HSE06 and twice with dielectric-dependent PBE0, 6 runs (115 atoms): 339 to 747 s each on 16 vCPUs (AMD EPYC, Intel Xeon).", "melt and quench of the insulator on the channel with PET-MAD, 10 runs (285 atoms): 635 to 2,278 s each on 16 vCPUs (AMD EPYC, Intel Xeon).", "r²SCAN relaxation of the stack in our DFT code, 10 runs (381 atoms): 304 to 565 s each on 16 vCPUs (AMD EPYC, Intel Xeon)."]}